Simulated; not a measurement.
{"property": "migration barrier, by several methods", "host": "TiO2", "host_structure": "rutile", "defect": "interstitial B", "charge": 3, "unpaired_electrons": 0, "definition": "The highest point of the lowest path that was found on which the guest can travel without end in at least one direction, counted from the defect's lowest form (a form is a relaxed local minimum), at a fixed charge and spin. As for diffusion in equilibrium, the path needn't pass through that form, though a guest that starts there has to get out of it first. The guest may take a host atom's site while that atom stays beside it (within 3.3 Å for the lowest form, unless the path has a lower one, and about 4.5 Å on the way, or 0.3 Å more in the larger cell). It leaves out the energy to form the defect, and any trapping at others. That path is r²SCAN's, for travel along [0 0 1]. A rough first look in r²SCAN tried the charges +3, +1 and −1, and set aside +1 and −1, for which it had no lowest form that held its carriers. This one was taken as the only one left. It needn't be the stable one at a given Fermi level.", "in_every_method": "The structures are r²SCAN's, in fixed supercells on the host's r²SCAN lattice, and the other methods' values are at those. A method shares the doubts of those that it builds on. There is no zero-point, thermal or spin–orbit term, and the two functionals have no added dispersion term. The values are for supercells with no spin polarisation, and a state with opposite moments on two parts of the defect can be lower. A charged cell has a uniform background, and no correction, which would nearly cancel in a barrier.", "check_against_measurements": "The only measured barriers of interstitials in oxides were of H, Li and He in TiO₂, SnO₂ and In₂O₃. The methods agreed far better with each other than with those. The search can miss a lower form or path, which no later method would mend, and a measured barrier can include trapping or be along a harder direction.", "methods": [{"method": "r²SCAN", "program": "dft", "how": "Plane-wave PAW DFT, on the host's r²SCAN lattice, with the supercell fixed and all atoms free. Forms were relaxed from many starts and joined by climbing-image elastic bands, in r²SCAN at 420 eV, in 72 sites with one mean-value k-point. The search then went on from its low forms and hops in 270 sites with one mean-value k-point. In all it took 67 relaxations and 49 bands in r²SCAN. r²SCAN's barrier is from single points on the deciding structures, at 520 eV with 2×2×2 k-points. Those runs were made earlier, and aren't among the times below.", "known_error": "It missed 5 measured barriers in oxides by 0.42 eV on average (at worst 1.16 too low).", "barrier_eV": 0.67}, {"method": "HSE06", "program": "dft", "how": "r²SCAN's value, plus the change from r²SCAN to HSE06 in self-consistent single points, in 72 sites at 520 eV with one mean-value k-point.", "known_error": "It missed 5 measured barriers in oxides by 0.44 eV on average (at worst 1.17 too low).", "barrier_eV": 0.72}, {"method": "RPA+ on r²SCAN's orbitals", "program": "dft", "how": "r²SCAN's value, plus the change from r²SCAN to exact exchange with random-phase correlation and a local short-range correction, evaluated once on r²SCAN's orbitals. That is for the whole cell of 72 sites at 500 eV, without the cores' correlation, at the one k-point (½, ½, 0).", "known_error": "It missed 5 measured barriers in oxides by 0.47 eV on average (at worst 1.16 too low). Another k-point moved its change by up to 0.24 eV in a test with a small gap, and by 0.03 or less in four others.", "barrier_eV": 0.71, "each_run_with_its_scf": ["10.7 minutes on 32 vCPUs, with 17 GiB", "11.5 minutes on 32 vCPUs, with 17 GiB"]}, {"method": "RPA+ on HSE06's orbitals", "program": "dft", "how": "HSE06's value, plus the change from HSE06 to exact exchange with random-phase correlation and a local short-range correction, evaluated once on HSE06's orbitals. That is for the whole cell of 72 sites at 500 eV, without the cores' correlation, at the one k-point (½, ½, 0).", "known_error": "It missed 5 measured barriers in oxides by 0.47 eV on average (at worst 1.16 too low). Other k-points moved its change by up to 0.05 eV in five hops in Si and Ge.", "barrier_eV": 0.73, "each_run_with_its_scf": ["14.1 minutes on 32 vCPUs, with 22 GiB", "13.6 minutes on 32 vCPUs, with 22 GiB"]}, {"method": "CCSD(T) embedded in RPA+", "program": "dft", "how": "The value in RPA+ on HSE06's orbitals, plus the change when coupled cluster with singles, doubles and perturbative triples replaces it for 64 electrons on and around 1 B, 5 O and 3 Ti, in the same cell and at the same k-point. It keeps about 8 to 11 virtual natural orbitals for each occupied one, with an MP2 correction for more. The rest of the crystal stays in RPA+.", "known_error": "It missed 5 measured barriers in oxides by 0.46 eV on average (at worst 1.13 too low). A larger region or more virtual orbitals moved it by up to 0.03 eV in five simple closed-shell hops.", "barrier_eV": 0.88, "each_run_with_its_scf_and_rpa": ["37.1 minutes on 32 vCPUs, with 42 GiB", "37.5 minutes on 32 vCPUs, with 42 GiB"]}], "warnings_in_those_runs": {"correlation_precision": "With these settings, the correlated method runs partly below double precision."}, "structures": {"about": "r²SCAN's places in the smaller cell, in Å, of the atoms near the change, at the minimum and then at the saddle, where like atoms are paired by nearness. The saddle needn't lie beside the minimum, so the arrows needn't show a single hop, and an atom's periodic image may be nearer to the guest than the place that is shown. A star marks CCSD(T)'s region.", "unit_cell_ang": [[4.597, 0.0, 0.0], [0.0, 4.597, 0.0], [0.0, 0.0, 2.953]], "supercell_ang": [[9.194, 0.0, 0.0], [0.0, 9.194, 0.0], [4.597, 4.597, 8.86]], "atoms": ["B* 0.00 0.00 0.00 → 0.27 0.47 0.54", "O* -0.70 -1.10 -0.71 → -0.96 -1.48 -0.76", "O* 1.10 -0.71 0.71 → 1.08 -0.66 0.72", "O* -1.10 0.70 0.71 → -1.11 0.71 0.72", "O* 0.70 1.10 -0.71 → 0.79 1.32 -0.51", "O* 0.94 1.48 2.23 → 0.83 1.43 2.05", "Ti* 0.13 -2.24 -2.26 → 0.03 -2.21 -2.19", "Ti* -2.51 -0.05 -0.79 → -2.37 -0.08 -0.80", "Ti* 0.04 -2.51 0.79 → 0.00 -2.47 0.73", "Ti -0.04 2.51 0.78 → -0.08 2.79 0.76", "O 0.89 -3.19 -0.74 → 0.95 -3.15 -0.73", "Ti 2.51 0.04 -0.78 → 2.48 0.03 -0.80", "O -1.48 0.93 -2.24 → -1.38 0.86 -2.20", "O 1.48 -0.93 -2.24 → 1.40 -0.85 -2.20", "O -1.41 -3.65 -2.20 → -1.40 -3.71 -2.23", "O -3.19 -0.95 -2.21 → -3.23 -0.91 -2.23", "O -3.19 -0.89 0.73 → -3.22 -0.85 0.74", "O -1.41 -3.69 0.73 → -1.35 -3.78 0.74", "Ti 2.23 0.12 2.27 → 2.41 0.03 2.29", "O -0.94 -1.48 2.23 → -0.96 -1.49 2.23", "O -0.87 -1.40 -3.69 → -0.89 -1.41 -3.70", "O 3.19 0.89 0.73 → 3.22 0.86 0.74", "Ti -2.23 -0.12 2.27 → -2.31 -0.11 2.26", "Ti -0.13 2.24 -2.26 → -0.10 2.22 -2.25", "O -3.71 -3.20 -0.74 → -3.69 -3.16 -0.74", "O -0.89 3.19 -0.74 → -0.94 3.22 -0.80"]}, "run_times": ["r²SCAN single point, in the DFT code, 2 runs (73 atoms): 9 s each on 16 vCPUs (AMD EPYC).", "HSE06 single point, in the DFT code, 2 runs (73 atoms): 21 to 32 s each on 16 vCPUs (AMD EPYC).", "RPA+ single point on r²SCAN's orbitals, in the DFT code, 2 runs (73 atoms): 641 to 690 s each on 32 vCPUs (AMD EPYC).", "RPA+ single point on HSE06's orbitals, in the DFT code, 2 runs (73 atoms): 818 to 850 s each on 32 vCPUs (AMD EPYC).", "CCSD(T) within RPA+ single point on HSE06's orbitals, in the DFT code, 2 runs (73 atoms): 2,230 to 2,253 s each on 32 vCPUs (AMD EPYC)."]}